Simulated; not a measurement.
{"formula": "Ta3FeRu2", "space_group": "Cmmm", "property": "relaxed structure and formation energy", "method": {"name": "r²SCAN", "program": "our DFT code", "known_error": "On magnetic metals in our tests, it missed measured formation enthalpies by 0.08 eV per atom and volumes by 2% on average. Its competing phases and elements may have used any of our builds. Put on one zero, their energies agreed within 0.13 meV per atom in nine of ten, but about one magnetic run in fifty ended in another state."}, "notes": ["A learned potential took the relaxation's first steps, and DFT finished it. No distortion of lower symmetry was looked for, except any that an order of spins or orbitals brings, so the crystal may be unstable against one.", "The values with spin–orbit coupling rest on a further run, with no atom moved and the spins started along c. All the others leave it out. In our tests on six compounds, our DFT code and VASP differed by 0.01 eV per atom on average in the coupling's effect on the formation energy.", "The hull is built from a list of measured and predicted phases of these elements, in the same method. Most of those were relaxed by a learned potential and then loosely by DFT, which in a few left the potential's cell as it was.", "In our tests the cohesive energies of 22 transition metals missed by 0.4 eV per atom on average, and a compound carries its elements' errors in proportion.", "The states at the Fermi level are averaged over about 0.1 eV.", "A label such as Ta1 counts that element's sites, in the structure's order.", "The formation energy is relative to bcc Ta, ferromagnetic bcc Fe and hcp Ru.", "Our list of phases has no other structure of this formula, so none was compared.", "r²SCAN puts the magnetic metals Cr, Fe and Co too low in energy beside many of their compounds, so one that has been made can seem unstable, most of all where that element is among its competing phases. In our tests, the formation energies of CoSb, Co₂P, Zr₂Co, HfCo₂, FeGe, FeSi and Cr₃Si lay about 0.1 to 0.2 eV per atom above measured ones, but those of Pt's alloys with Cr or Fe (CrPt₃, FePt, FePt₃ and Fe₃Pt) lay about as far below.", "r²SCAN can give a metal moments that are too large, or that the real one lacks, and can choose the wrong order."], "caution": "Some of these results are doubtful; see the notes after them.", "values": {"formation_energy_eV_per_atom": -0.303, "energy_above_hull_meV_per_atom": 20, "cohesive_energy_eV_per_atom": 7.16, "band_gap_eV": 0.0, "states_at_fermi_level_per_eV_per_atom": 0.47, "unenhanced_sommerfeld_coefficient_mJ_per_K2_per_mol_of_atoms": 1.12, "density_g_per_cm3": 14.43, "volume_Å3_per_atom": 15.36, "magnetic_order": "ferromagnetic", "kind_of_order_is_decided_in_this_method": false, "net_moment_μB_per_formula_unit": 2.09, "formation_energy_with_spin_orbit_eV_per_atom": -0.313, "band_gap_with_spin_orbit_eV": 0.0, "states_at_fermi_level_with_spin_orbit_per_eV_per_atom": 0.48, "dimensions_of_bonding": 3, "is_polar": false, "nearest_neighbours_Å": {"Ta–Fe": 2.65, "Ta–Ru": 2.71}, "neighbours": {"Ta1": "4 Fe at 2.71 Å, 4 Ru at 2.74 Å and 6 Ta (4 at 3.09 and 2 at 3.10 Å)", "Ta2": "2 Fe at 2.65 Å, 6 Ru (4 at 2.71 and 2 at 2.75 Å) and 6 Ta (2 at 3.09, 2 at 3.10 and 2 at 3.27 Å)", "Fe": "8 Ta (4 at 2.65 and 4 at 2.71 Å), 2 Fe at 3.10 Å and 4 Ru at 3.18 Å", "Ru": "8 Ta (4 at 2.71, 2 at 2.74 and 2 at 2.75 Å), 4 Ru at 3.10 Å and 2 Fe at 3.18 Å"}, "lowest_mixture_of_other_formulas": [{"formula": "TaRu", "space_group": "P2/m", "share_of_atoms": 0.583, "formation_energy_eV_per_atom": -0.429, "structure_is_from": "our own calculations"}, {"formula": "TaFe2", "space_group": "P6_3/mmc", "share_of_atoms": 0.25, "formation_energy_eV_per_atom": -0.083, "structure_is_from": "the Materials Project"}, {"formula": "Ta3Ru", "space_group": "P4/mmm", "share_of_atoms": 0.167, "formation_energy_eV_per_atom": -0.313, "structure_is_from": "Alexandria"}], "energy_above_that_mixture_meV_per_atom": 20}, "structure": {"cell": {"a": 4.45, "b": 13.373, "c": 3.097}, "sites": [["Ta", "2a", 0, 0, 0], ["Ta", "4i", 0, 0.3394, 0], ["Fe", "2c", 0.5, 0, 0.5], ["Ru", "4j", 0, 0.1694, 0.5]], "relaxed_in": "r²SCAN", "before_relaxation": {"source": "a calculated one, made by putting other elements into a structure from the Materials Project or the Crystallography Open Database and relaxing it with the learned potential PET-OMat", "space_group": "Cmmm", "cell": {"a": 4.463, "b": 13.447, "c": 3.106}, "sites": [["Ta", "2a", 0, 0, 0], ["Ta", "4i", 0, 0.3411, 0], ["Fe", "2c", 0.5, 0, 0.5], ["Ru", "4j", 0, 0.1717, 0.5]]}}, "notes_on_the_results": {"notes": ["The magnetic order is undecided, since the lowest states are too close to rank with confidence."]}, "run_times": {"relaxation_and_ground_state": ["Our DFT code, r²SCAN single point, 12 runs: from 9 s (6 atoms, 96 k-points, spin-polarised) to 43 s (12 atoms, 192 k-points, spin-polarised, light settings) on 4 vCPUs (AMD EPYC), summing to 4.1 min.", "Our DFT code, r²SCAN single point, 12 runs (spin-polarised): from 11 s (12 atoms, 288 k-points, light settings) to 74 s (24 atoms, 270 k-points) on 16 vCPUs (AMD EPYC), summing to 4.3 min.", "Our DFT code, r²SCAN relaxation, 6 runs (spin-polarised): from 14 s (6 atoms, 384 k-points, 6 steps) to 89 s (24 atoms, 270 k-points, 4 steps) on 16 vCPUs (AMD EPYC), summing to 3.8 min.", "Our DFT code, r²SCAN single point with band energies (6 atoms, 1,080 k-points, bands at 382 k-points, spin-polarised): 15 s on 16 vCPUs (AMD EPYC).", "Our DFT code, r²SCAN single point with density of states (6 atoms, 256 k-points, 2,048-point k-mesh for the density of states, spin-polarised): 14 s on 16 vCPUs (AMD EPYC).", "Our DFT code, r²SCAN+SOC single point with density of states (6 atoms, 256 k-points, 2,048-point k-mesh for the density of states): 32 s on 16 vCPUs (AMD EPYC).", "Together these used 2.7 vCPU-hours."]}}